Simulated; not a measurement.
{"formula": "GeSF2", "space_group": "Pnna", "property": "vacancy", "of": {"defect": "F vacancy", "charge": 0}, "method": {"name": "r²SCAN+rVV10 supercell, relaxed in a fixed cell", "program": "dft", "known_error": "In 25 pure metals the vacancy's energy was 0.3 eV from the measured one on average and up to 1.1 eV off, and five vacancies other than O's in compounds with a gap were 0.2 to 1.1 eV too low; no alloy or metallic compound was checked, and of magnetic compounds only two oxides, whose O vacancies were 0.3 and 0.9 eV too high."}, "notes": ["Only the neutral defect was calculated, though in a crystal with a gap a charged one may cost less.", "The remaining notes are on the crystal's structure and ground state.", "The gap of a halide in r²SCAN+rVV10 is typically 25 to 35% too narrow, by our tests."], "structure": {"cell": {"a": 5.794, "b": 4.618, "c": 10.921}, "sites": [["Ge", "4c", 0.25, 0, 0.143], ["S", "4d", -0.0038, 0.25, 0.25], ["F", "8e", 0.0963, 0.7285, 0.4501]], "relaxed_in": "r²SCAN+rVV10", "starting_structure": "a calculated one from the Alexandria database"}, "values": {"formation_energy_with_its_atom_put_in_its_element_eV": null, "element_as": null, "change_of_net_moment_muB": null}, "ground_state": {"method": "r²SCAN+rVV10", "program": "dft", "energy_above_hull_meV_per_atom": 31, "magnetic_order": "none"}, "notes_on_the_results": {"notes": ["Its energy isn't settled. Of the 38 atoms over 5.0 Å away, it moves 21 by more than the 0.5 Å that is allowed. The largest such move is F's 0.78 Å, so the supercell may be too small for it, or the crystal unstable. The crystal itself has a lower form, into which the defect lets it relax. With the atom put back, the supercell of 64 atoms relaxes to 5 meV per atom under the crystal, or 0.32 eV in all. There F has moved furthest, by 0.69 Å, and to within 0.1 Å the space group is Pna2_1. In a supercell of 64 atoms that repeats every 10.9 Å, the calculation gave 4.25 eV for the vacancy, against F₂ molecules. The vacancy is set against the supercell relaxed without it, which lies 0.32 eV under the undistorted crystal. The cell's net moment changed by 1.00 μB. A lone vacancy's energy in this crystal may be very different, so nothing here counts as a value. A learned potential (PET-OMat) finds the crystal itself ready to distort, as DFT does, so DFT started from the undistorted crystal. Other minima weren't looked for, and one may be lower."]}, "run_times": {"this_property": ["The learned potential PET-OMat, relaxations of a supercell with a vacancy (63 atoms, 1 defect position): 1.9 min on 16 vCPUs (AMD EPYC).", "r²SCAN+rVV10 relaxation in a fixed cell, 3 runs (6 k-points): from 22 s (64 atoms, 8 steps) to 49 s (63 atoms, spin-polarised, 5 steps) on 16 vCPUs (AMD EPYC), summing to 1.8 min.", "r²SCAN+rVV10 single point, 4 runs: from 24 s (63 atoms, 6 k-points, spin-polarised) to 39 s (63 atoms, 16 k-points, spin-polarised) on 16 vCPUs (AMD EPYC), summing to 2.0 min.", "r²SCAN+rVV10 single point, 2 runs (16 atoms): 10 s (24 k-points) and 14 s (64 k-points) on 4 vCPUs (AMD EPYC).", "Together these used 94 vCPU-minutes.", "Its runs, timed or not, include those on the perfect crystal, but not any shared ones behind its element's energy."]}}